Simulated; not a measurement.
{"formula": "CaCrO3", "space_group": "C2/c", "property": "effective masses", "method": {"name": "r²SCAN+U without spin–orbit coupling or phonons, as the bare bands' conductivity masses, averaged over each edge's carriers at 300 K", "program": "The DFT code and BoltzTraP2 26.3.1", "known_error": "We have no test on magnets, whose masses depend strongly on the functional and the U."}, "notes": ["A carrier's mass is the harmonic mean over directions.", "The distance to the next band is the least at one k-point, among the states within 0.1 eV of the edge.", "The moments are held in their order, which a real crystal may have lost at 300 K. Another order, even of nearly the same energy, can halve or double a heavy mass.", "These masses can depend strongly on the U, and with the same U two codes differed by a quarter in one of our tests. Real carriers in such a crystal may hop as small polarons, which are left out.", "The remaining notes are on the crystal's structure and ground state.", "r²SCAN+U can choose the wrong magnetic order, or give one to a crystal that really has none.", "With a U, an order of the d orbitals can distort a crystal far more than it really does."], "caution": "Some of these results are doubtful; see the notes after them.", "structure": {"cell": {"a": 9.036, "b": 5.354, "c": 5.335, "beta": 125.67}, "sites": [["Ca", "4e", 0, 0.2414, 0.25], ["Cr", "4c", 0.25, 0.25, 0], ["O", "4e", 0, 0.6779, 0.25], ["O", "8f", 0.2105, 0.0032, 0.6979]], "relaxed_in": "r²SCAN+U (U = 1 eV on Cr)", "starting_structure": "a calculated one from the Open Quantum Materials Database"}, "values": {"electron_mass_mₑ": 2.3, "electron_masses_by_direction_mₑ": {"at 6° from the normal to the bc plane": 1.3, "along b": 3.7, "at 6° from c": 4.1}, "electron_density_of_states_mass_mₑ": 2.0, "effective_density_of_conduction_states_at_300_K_per_cm3": 7.3e+19, "distance_to_the_next_conduction_band_of_its_spin_eV": 0.16, "hole_mass_mₑ": 2.3, "hole_masses_by_direction_mₑ": {"at 2° from c": 1.6, "along b": 1.9, "at 2° from the normal to the bc plane": 7.8}, "hole_density_of_states_mass_mₑ": 2.7, "effective_density_of_valence_states_at_300_K_per_cm3": 1.1e+20, "distance_to_the_next_valence_band_of_its_spin_eV": 0.0}, "ground_state": {"method": "r²SCAN+U", "program": "dft", "energy_above_hull_meV_per_atom": 56, "magnetic_order": "antiferromagnetic"}, "notes_on_the_results": {"notes": ["The gap of these bands, 0.36 eV, is well under HSE06's, 1.84, but HSE06 can overstate the gaps of such compounds, so either may be the nearer.", "The real crystal may be a metal, without these band edges.", "The magnetic cell is twice as large as the crystal's primitive cell. That folds the bands, so the next band can be the same one, brought from another wavevector.", "The remaining notes are on the crystal's structure and ground state.", "The crystal's relaxation began in space group R-3c with 10 atoms in the primitive cell, and didn't keep that symmetry.", "Another structure of this formula, one from the Materials Project in space group Pnma, lies 11 meV per atom below the crystal.", "In our tests on oxides of tetravalent or pentavalent Cr, so narrow a gap in r²SCAN with a U was typically a quarter of HSE06's. So it may be several times too narrow, though the only one that we could set against measurement was too wide."]}, "run_times": {"this_property": ["r²SCAN+U single point with band energies, 5 runs (20 atoms, 192 k-points, spin-polarised): from 27 s (bands at 78 k-points) to 63 s (bands at 320 k-points) on 16 vCPUs (AMD EPYC), summing to 3.9 min.", "BoltzTraP2, band interpolation and Boltzmann transport (20 atoms, 10 bands, 464 irreducible k-points): 8 s on 4 vCPUs (AMD EPYC).", "Together these used 62 vCPU-minutes."]}}